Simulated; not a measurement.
{"formula": "C24H20N2O12", "space_group": "P-1", "property": "relaxed structure and formation energy", "method": {"name": "r²SCAN+rVV10", "program": "dft", "known_error": "On molecular and organic crystals with hydrogen in our tests, none with a Hubbard U, it put 14 formation energies 0.1 eV per atom below their measured enthalpies, and made volumes 5% too small, on average. Its competing phases and elements may have used any of our builds. Put on one zero, their energies agreed within 0.13 meV per atom in nine of ten, but about one magnetic run in fifty ended in another state."}, "notes": ["The hull is built from a list of measured and predicted phases of these elements, in the same method. Most of those were relaxed by a learned potential and then loosely by DFT, which in a few left the potential's cell as it was.", "The formation energy leaves out zero-point energy, which matters with so much hydrogen, and in our tests those of compounds rich in N–H bonds lay 0.06 to 0.19 eV per atom below their measured enthalpies.", "The cohesive energy is relative to free atoms, and not to free molecules.", "An organic compound can lie far above the hull and still keep, since its bonds change only over high barriers.", "The groups are judged by their atoms' distances, and leave out bonds to metals.", "A label such as C1 counts that element's sites, in the structure's order.", "The formation energy is relative to graphite, H₂ molecules, O₂ molecules and N₂ molecules.", "Our list of phases has no other structure of this formula, so none was compared.", "In a crystal of molecules, the gap in r²SCAN+rVV10 was typically 35 to 45% narrower than by G₀W₀ in our tests."], "values": {"formation_energy_eV_per_atom": -0.477, "energy_above_hull_meV_per_atom": 168, "cohesive_energy_eV_per_atom": 5.23, "band_gap_eV": 2.83, "gap_is_direct": false, "least_direct_gap_eV": 2.89, "density_g_per_cm3": 1.65, "volume_Å3_per_atom": 9.16, "magnetic_order": "none", "covalent_groups_of_non_metals_per_formula_unit": {"C10H4O8": 1, "C7H8NO2": 2}, "dimensions_of_bonding": 0, "is_polar": false, "nearest_neighbours_Å": {"H–O": 1.0, "H–N": 1.04, "C–H": 1.08, "C–O": 1.22, "C–C": 1.39}, "neighbours": {"C1, C3 and C9": "3 C at 1.39 to 1.51 Å", "C2, C7 and C10": "2 O at 1.22 to 1.33 Å (124 to 126° apart) and 1 C at 1.48 to 1.51 Å", "C4, C5, C6, C11 and C12": "1 H at 1.08 to 1.09 Å and 2 C at 1.39 to 1.40 Å (C–C–C 119 to 121°)", "C8": "2 C at 1.39 Å and 1 N at 1.45 Å", "H1 and H6": "1 N at 1.04 to 1.06 Å, facing 1 O at 1.69 to 1.73 Å (N–H···O 153 to 168°)", "H2 and H10": "1 O at 1.00 to 1.02 Å, facing 1 O at 1.54 to 1.63 Å (O–H···O 173 to 176°)", "H3, H4, H5, H8 and H9": "1 C at 1.08 to 1.09 Å", "H7": "1 N at 1.04 Å, facing 1 O at 1.86 Å (N–H···O 163°)", "O1, O3, O4 and O5": "1 C at 1.22 to 1.26 Å", "O2 and O6": "1 H at 1.00 to 1.02 Å and 1 C at 1.31 to 1.33 Å", "N": "3 H (2 at 1.04 and 1 at 1.06 Å) and 1 C at 1.45 Å"}, "lowest_mixture_of_other_formulas": [{"formula": "C", "share_of_atoms": 0.371}, {"formula": "NH4HCO3", "space_group": "Pccn", "share_of_atoms": 0.345, "formation_energy_eV_per_atom": -0.965, "structure_is_from": "the Materials Project"}, {"formula": "H2O", "space_group": "R-3", "share_of_atoms": 0.259, "formation_energy_eV_per_atom": -1.067, "structure_is_from": "the Materials Project"}, {"formula": "CO2", "space_group": "Pa-3", "share_of_atoms": 0.026, "formation_energy_eV_per_atom": -1.384, "structure_is_from": "the Materials Project"}], "energy_above_that_mixture_meV_per_atom": 168}, "structure": {"cell": {"a": 6.342, "b": 9.462, "c": 9.739, "alpha": 66.36, "beta": 89.66, "gamma": 83.45}, "sites": [["C", "2i", 0.0101, 0.1438, 0.005], ["C", "2i", 0.0121, 0.3006, 0.0035], ["C", "2i", 0.1225, 0.9578, 0.8986], ["C", "2i", 0.1306, 0.101, 0.9048], ["C", "2i", 0.2152, 0.6691, 0.4873], ["C", "2i", 0.2378, 0.5306, 0.4678], ["C", "2i", 0.2568, 0.9204, 0.7866], ["C", "2i", 0.2803, 0.8004, 0.3753], ["C", "2i", 0.3195, 0.5245, 0.3368], ["C", "2i", 0.3469, 0.3741, 0.3202], ["C", "2i", 0.3645, 0.796, 0.2451], ["C", "2i", 0.3834, 0.6581, 0.2254], ["H", "2i", 0.0985, 0.0035, 0.3569], ["H", "2i", 0.1323, 0.491, 0.917], ["H", "2i", 0.1495, 0.6752, 0.5881], ["H", "2i", 0.1941, 0.4253, 0.5548], ["H", "2i", 0.2291, 0.1824, 0.8295], ["H", "2i", 0.2684, 0.9339, 0.5028], ["H", "2i", 0.3621, 0.0198, 0.3281], ["H", "2i", 0.4112, 0.901, 0.1591], ["H", "2i", 0.4483, 0.6541, 0.1239], ["H", "2i", 0.4601, 0.2816, 0.1894], ["O", "2i", 0.1057, 0.6553, 0.9167], ["O", "2i", 0.1436, 0.3854, 0.9114], ["O", "2i", 0.1658, 0.9377, 0.666], ["O", "2i", 0.3062, 0.2513, 0.4169], ["O", "2i", 0.453, 0.8832, 0.8196], ["O", "2i", 0.4237, 0.3874, 0.189], ["N", "2i", 0.255, 0.9475, 0.3912]], "relaxed_in": "r²SCAN+rVV10", "before_relaxation": {"source": "a measured one from the Crystallography Open Database", "space_group": "P-1", "cell": {"a": 6.631, "b": 9.528, "c": 9.82, "alpha": 66.51, "beta": 87.53, "gamma": 83.34}, "sites": [["C", "2i", 0.007, 0.144, 0.0031], ["C", "2i", 0.0085, 0.3009, 0.0007], ["C", "2i", 0.1178, 0.9585, 0.8966], ["C", "2i", 0.1233, 0.1022, 0.9007], ["C", "2i", 0.2135, 0.6757, 0.4846], ["C", "2i", 0.2379, 0.5376, 0.4663], ["C", "2i", 0.2435, 0.923, 0.7795], ["C", "2i", 0.2795, 0.8053, 0.3733], ["C", "2i", 0.3252, 0.5305, 0.337], ["C", "2i", 0.3551, 0.379, 0.323], ["C", "2i", 0.3659, 0.8005, 0.2439], ["C", "2i", 0.389, 0.6623, 0.2261], ["H", "2i", 0.1291, 0.0013, 0.3523], ["H", "2i", 0.1349, 0.4661, 0.9171], ["H", "2i", 0.1539, 0.6811, 0.5701], ["H", "2i", 0.1958, 0.4494, 0.5405], ["H", "2i", 0.2054, 0.1712, 0.8344], ["H", "2i", 0.2482, 0.937, 0.4901], ["H", "2i", 0.3488, 0.0113, 0.3369], ["H", "2i", 0.4079, 0.889, 0.1699], ["H", "2i", 0.4472, 0.6576, 0.14], ["H", "2i", 0.4785, 0.3009, 0.2011], ["O", "2i", 0.1117, 0.651, 0.9271], ["O", "2i", 0.1437, 0.3809, 0.9138], ["O", "2i", 0.1505, 0.9356, 0.6666], ["O", "2i", 0.2999, 0.2616, 0.4139], ["O", "2i", 0.4306, 0.8899, 0.8023], ["O", "2i", 0.4551, 0.3873, 0.2013], ["N", "2i", 0.2542, 0.9518, 0.3899]]}}, "measured": ["Measured at 298 K: a = 6.631 Å, b = 9.528 Å, c = 9.820 Å, α = 66.51°, β = 87.53° and γ = 83.34° (source paper unknown; COD 7207150). The relaxed volume is 6.0% smaller. In the measured cell, the relaxed fractional coordinates put every atom within 0.30 Å of its measured place."], "notes_on_the_results": {"notes": ["DFT reaches this structure both by itself and after a learned potential has taken the relaxation's first steps. No distortion of lower symmetry was looked for, except any that an order of spins or orbitals brings, so the crystal may be unstable against one.", "Its volume ends 6% smaller than in the measured structure from which it began. The calculation leaves out thermal and zero-point expansion.", "The strongest bonds, judged by their lengths, form separate C₁₀H₄O₈ and C₇H₈O₂N groups, and the shortest contact between those is H–O at 1.54 Å. That joins two of one kind of part, and not parts of different kinds. Between atoms other than H it is O–O at 2.56 Å.", "No moments survive from a start with parallel spins.", "The band gap is indirect, from the zone-boundary point k = (0, 0.5, 0) to the zone-boundary point k = (0.5, 0, −0.5). The least direct gap lies at a point near k = (0.41, 0.03, −0.32). Here k is in the reciprocal axes of the conventional cell."]}, "run_times": {"relaxation_and_ground_state": ["The learned potential PET-MAD, first guess at the structure, which DFT may not use (58 atoms): 43 s on 4 vCPUs (AMD EPYC).", "r²SCAN+rVV10 single point, 2 runs (58 atoms, spin-polarised): 12 s (18 k-points) and 17 s (24 k-points) on 16 vCPUs (AMD EPYC).", "r²SCAN+rVV10 relaxation, 5 runs (58 atoms): from 15 s (24 k-points, 2 steps) to 35 s (18 k-points, 14 steps) on 16 vCPUs, summing to 1.9 min.", "r²SCAN+rVV10 single point with band energies, 3 runs (58 atoms, 24 k-points): from 9 s (bands at 15 k-points) to 26 s (bands at 46 k-points) on 16 vCPUs, summing to 59 s.", "Together these used 56 vCPU-minutes."]}}